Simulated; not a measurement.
{"material": "amorphous Si₆₇N₁₇H₁₆ at 2.361 g/cm³", "family": "covalent amorphous films", "design": {"base": "Si", "second": "N", "second_percent": 17, "third": "H", "third_percent": 16, "fourth": null, "fourth_percent": 0, "packing": 98}, "nominal_atomic_percent": {"H": 16.0, "N": 17.0, "Si": 67.0}, "method": "One cell of this glass, which learned potentials quenched from the melt and DFT then relaxed. One cell's values scatter about the glass's. Springs hindered gas molecules from forming while it was hot, and where there is Si they also hinder any O from bonding to C or H. The density is an input. So fast a quench leaves far more dangling bonds than a real film has, and the composition may really crystallise or unmix. VASP then calculated the cells in r²SCAN+rVV10 at one k-point, without spin. A cell counts as relaxed if no force is over 0.15 eV/Å. A learned potential proposes how the ions follow a strain or a field, and directions in which it slides are pinned. That can leave one cell's modulus a fifth too high. The moduli are Voigt's averages, an upper bound. Neighbours are counted within 0.4 Å of the sum of their covalent radii but not across four-membered rings, and their means are over the atoms other than hydrogen. The mean bond length averages each kind of bond's median, and leaves out bonds to hydrogen. The formation energy is from the elements' crystals and molecules, whose runs had their own cutoff and k-meshes, with no correction. The electrons' responses are plain r²SCAN's. The spectrum is of independent electrons on a finer mesh, with the empty bands raised by HSE06's shift. The index is at 633 nm, from ε∞ in a finite field, with that spectrum's dispersion. A defect's absorption can pull a cell's index below √ε∞.", "check_against_measurements": {"summary": "Against measurements on deposited films, at their measured densities, this method's mean error, and its root-mean-square error in a change, were: Young's modulus 15% high and 31% (9 cases, and 4 with no value); index 31% high and 76% (10 cases, and 7 with no value); dielectric constant κ 4% low and 23% (13 cases, and 1 with no value). Over amorphous materials of all sorts, they were 1% high and 2% for 50 bond lengths, and 1% high and 13% for 53 coordination numbers. The index did no better than predicting no change. No formation energy or thermal conductivity was compared.", "properties": {"Young's modulus": {"bar": "missed, with an error in a change of 31%, against a bar of 22% and 143% for predicting no change", "least_change_taken_as_resolved": "37%"}, "dielectric constant κ": {"bar": "missed, with an error in a change of 23%, against a bar of 15% and 40% for predicting no change", "least_change_taken_as_resolved": "27%"}, "mean bond length": {"bar": "missed, with an error in a change of 2.7% among films, against a bar of 2% and 22% for predicting no change", "least_change_taken_as_resolved": "4%"}, "mean coordination number": {"bar": "missed, with an error in a change of 13% (15% among films), against a bar of 10% and 69% for predicting no change", "least_change_taken_as_resolved": "17%"}}, "failed": {"refractive index": "an error in a change of 76%, against a bar of 3.5% and 18% for predicting no change"}}, "atoms_in_the_cell": {"H": 19, "N": 19, "Si": 77}, "density_g_per_cm3": 2.361, "youngs_modulus_gpa": 123.337, "mean_coordination": 3.802, "mean_bond_length_angstrom": 2.153, "formation_energy_ev_per_atom": -0.113, "pressure_gpa": 1.597, "static_dielectric_constant": 12.808, "refractive_index": 3.476, "bulk_modulus_gpa": 82.558, "shear_modulus_gpa": 49.295, "electronic_dielectric_constant": 10.422, "hse06_gap_between_levels_at_gamma_ev": 0.778, "failures": [], "structure_from_the_learned_potential": {"cubic_cell_side_angstrom": 11.985, "positions_angstrom": {"H": [[1.025, 9.426, 10.409], [1.342, 7.836, 3.45], [2.485, 8.814, 8.684], [4.879, 7.922, 11.7], [2.719, 7.828, 10.845], [0.624, 8.234, 0.138], [8.737, 9.584, 5.459], [1.215, 9.862, 1.783], [0.268, 4.735, 0.064], [10.524, 5.366, 11.227], [2.938, 9.314, 0.634], [10.231, 1.107, 7.469], [4.101, 5.393, 5.096], [1.266, 11.666, 9.588], [3.47, 7.417, 4.948], [0.8, 11.042, 11.844], [0.19, 0.806, 7.895], [1.477, 3.044, 10.778], [9.046, 6.826, 11.396]], "N": [[10.594, 7.629, 1.595], [6.582, 1.72, 1.43], [10.101, 10.45, 1.182], [1.851, 11.193, 6.907], [11.347, 10.426, 8.447], [3.518, 9.178, 3.007], [11.879, 2.888, 1.862], [1.452, 10.719, 4.177], [11.433, 0.284, 2.936], [5.112, 8.057, 0.699], [8.93, 3.177, 1.961], [10.174, 1.138, 0.477], [2.421, 4.158, 1.231], [8.624, 0.413, 2.745], [11.29, 11.495, 5.755], [2.824, 6.866, 1.565], [10.977, 9.549, 3.686], [9.809, 5.377, 3.224], [0.458, 5.648, 2.473]], "Si": [[11.085, 2.653, 5.098], [7.614, 9.33, 11.113], [5.266, 4.629, 1.703], [2.788, 1.615, 3.435], [0.989, 0.232, 10.942], [1.853, 6.533, 2.962], [11.086, 8.03, 4.642], [6.828, 8.0, 0.802], [5.319, 8.975, 7.837], [10.605, 2.771, 9.24], [11.228, 6.839, 9.825], [5.708, 3.009, 6.163], [9.775, 5.561, 8.281], [7.689, 4.149, 10.93], [3.927, 10.815, 10.563], [10.331, 2.775, 1.02], [1.499, 4.427, 6.278], [3.489, 0.191, 1.781], [7.74, 8.947, 2.708], [3.111, 0.78, 11.567], [5.81, 9.199, 5.569], [3.041, 0.486, 7.13], [6.668, 5.355, 3.381], [3.646, 8.359, 1.509], [1.197, 5.692, 9.388], [11.099, 4.669, 6.464], [7.287, 11.243, 3.033], [6.202, 11.528, 5.095], [5.837, 0.131, 1.463], [2.035, 6.442, 7.331], [7.021, 7.524, 4.389], [7.357, 3.433, 4.53], [0.833, 3.371, 9.467], [10.017, 3.963, 11.089], [7.709, 4.326, 8.592], [10.203, 11.118, 9.609], [3.374, 5.707, 10.212], [8.581, 4.909, 2.125], [7.421, 8.921, 8.844], [2.429, 9.101, 10.14], [4.608, 11.268, 8.405], [10.104, 0.793, 6.005], [1.989, 9.982, 5.666], [10.035, 9.128, 2.307], [7.926, 0.288, 6.509], [2.274, 10.376, 2.68], [11.025, 6.515, 2.869], [10.829, 1.043, 10.8], [4.086, 3.726, 9.107], [11.738, 11.027, 4.135], [0.726, 4.327, 1.392], [9.878, 9.809, 11.525], [7.858, 1.995, 2.59], [4.328, 1.177, 5.278], [5.573, 4.863, 7.675], [9.11, 7.75, 7.754], [6.12, 11.092, 11.358], [3.391, 3.651, 2.628], [0.173, 11.456, 7.284], [2.819, 5.022, 4.434], [7.19, 2.139, 7.761], [8.932, 8.095, 5.534], [0.655, 8.164, 6.431], [4.789, 2.1, 10.622], [2.344, 2.734, 7.811], [8.011, 6.078, 0.174], [6.304, 0.582, 9.404], [4.251, 6.82, 8.187], [11.214, 8.686, 8.222], [10.078, 0.058, 1.807], [11.169, 7.916, 11.936], [6.145, 2.976, 0.31], [8.1, 11.146, 8.548], [3.414, 5.505, 0.642], [3.765, 8.854, 4.705], [0.297, 1.826, 3.205], [9.634, 4.38, 4.647]]}}, "structure_relaxed_by_dft": {"cubic_cell_side_angstrom": 11.985, "positions_angstrom": {"H": [[1.087, 9.401, 10.521], [1.388, 7.824, 3.5], [2.45, 8.824, 8.691], [4.884, 8.281, 11.642], [2.844, 7.823, 10.843], [0.634, 8.225, 0.141], [8.651, 9.588, 5.421], [1.189, 9.847, 1.773], [0.234, 4.724, 0.049], [10.533, 5.368, 11.245], [2.933, 9.312, 0.625], [10.211, 1.031, 7.471], [4.096, 5.354, 5.11], [1.282, 11.65, 9.588], [3.469, 7.403, 4.977], [0.803, 11.032, 11.858], [0.204, 0.825, 7.874], [1.452, 2.991, 10.763], [9.092, 6.837, 11.38]], "N": [[10.61, 7.635, 1.607], [6.589, 1.719, 1.439], [10.091, 10.453, 1.181], [1.846, 11.193, 6.888], [11.34, 10.446, 8.456], [3.529, 9.184, 3.007], [11.877, 2.897, 1.879], [1.455, 10.706, 4.161], [11.426, 0.282, 2.942], [5.105, 8.102, 0.638], [8.908, 3.188, 1.942], [10.175, 1.149, 0.479], [2.424, 4.155, 1.206], [8.617, 0.41, 2.739], [11.302, 11.486, 5.746], [2.872, 6.857, 1.605], [10.964, 9.539, 3.687], [9.794, 5.403, 3.216], [0.473, 5.659, 2.456]], "Si": [[11.014, 2.629, 5.096], [7.648, 9.335, 11.113], [5.253, 4.593, 1.747], [2.779, 1.587, 3.416], [0.989, 0.211, 10.938], [1.871, 6.523, 2.978], [11.082, 8.02, 4.66], [6.823, 7.998, 0.773], [5.291, 8.979, 7.842], [10.559, 2.774, 9.224], [11.268, 6.847, 9.853], [5.725, 3.0, 6.17], [9.799, 5.566, 8.307], [7.683, 4.182, 10.932], [3.953, 10.833, 10.554], [10.329, 2.79, 1.022], [1.496, 4.415, 6.256], [3.501, 0.162, 1.77], [7.736, 8.944, 2.679], [3.098, 0.781, 11.578], [5.792, 9.202, 5.566], [3.041, 0.484, 7.123], [6.673, 5.352, 3.397], [3.661, 8.362, 1.504], [1.213, 5.678, 9.428], [11.085, 4.705, 6.431], [7.291, 11.225, 3.014], [6.175, 11.52, 5.057], [5.848, 0.121, 1.447], [2.001, 6.421, 7.346], [7.041, 7.541, 4.385], [7.395, 3.42, 4.548], [0.797, 3.359, 9.469], [10.02, 3.979, 11.091], [7.72, 4.32, 8.582], [10.203, 11.137, 9.63], [3.392, 5.699, 10.227], [8.581, 4.922, 2.099], [7.389, 8.917, 8.853], [2.471, 9.087, 10.158], [4.599, 11.282, 8.399], [10.079, 0.737, 6.001], [1.971, 9.967, 5.662], [10.022, 9.132, 2.302], [7.908, 0.245, 6.475], [2.264, 10.367, 2.655], [11.038, 6.515, 2.875], [10.84, 1.072, 10.807], [4.064, 3.712, 9.083], [11.737, 11.012, 4.129], [0.728, 4.332, 1.373], [9.908, 9.807, 11.52], [7.863, 2.0, 2.607], [4.315, 1.176, 5.262], [5.572, 4.848, 7.671], [9.093, 7.758, 7.774], [6.179, 11.113, 11.329], [3.367, 3.627, 2.626], [0.172, 11.461, 7.282], [2.819, 4.992, 4.423], [7.242, 2.116, 7.765], [8.932, 8.105, 5.553], [0.631, 8.159, 6.447], [4.752, 2.132, 10.644], [2.309, 2.717, 7.807], [8.043, 6.107, 0.164], [6.251, 0.643, 9.384], [4.234, 6.81, 8.177], [11.205, 8.692, 8.251], [10.078, 0.061, 1.808], [11.18, 7.908, 11.949], [6.159, 2.99, 0.324], [8.106, 11.112, 8.516], [3.437, 5.505, 0.651], [3.746, 8.834, 4.705], [0.289, 1.82, 3.226], [9.65, 4.404, 4.641]]}}, "run_times": ["melt and quenches on learned NEPs in LAMMPS, and an anneal on PET-MAD-S 1.6, 6 runs (115 atoms): 2,696 to 3,820 s each on 4 vCPUs (Intel Xeon).", "r²SCAN+rVV10 relaxation in VASP, 6 runs (115 atoms): 423 to 1,524 s each on 16 vCPUs (AMD EPYC, Intel Xeon).", "r²SCAN response to a field in VASP, 4 runs (115 atoms): 1,030 to 2,487 s each on 16 vCPUs (AMD EPYC, Intel Xeon).", "r²SCAN+rVV10 force constants in VASP, 4 runs (115 atoms): 523 to 986 s each on 16 vCPUs (AMD EPYC, Intel Xeon).", "r²SCAN+rVV10 elastic constants in VASP, 6 runs (115 atoms): 994 to 1,706 s each on 16 vCPUs (AMD EPYC, Intel Xeon).", "HSE06 levels in VASP, 4 runs (115 atoms): 110 to 127 s each on 16 vCPUs (AMD EPYC, Intel Xeon).", "r²SCAN optical spectrum in VASP, 4 runs (115 atoms): 499 to 1,121 s each on 16 vCPUs (AMD EPYC, Intel Xeon)."]}